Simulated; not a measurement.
{"property": "hyperfine couplings of a paramagnetic defect, as ESR and ENDOR would see them", "host": "bixbyite Y₂O₃", "formula": "Y2O3", "defect": "Hf on a site of Y next to Zr on a site of Y", "symbol": "Hf_Y–Zr_Y", "charge": -1, "spin_S": "1/2", "lies_on": "site 1 of Y's 2 kinds (6 O at a mean 2.28 Å in the crystal) and site 2 of Y's 2 kinds (6 O at a mean 2.28 Å in the crystal)", "method": "Every coupling is calculated by DFT, and not measured, in the plane-wave PAW program VASP 6.6.1 (a patched build), with the tensors as in Szász, Hornos, Marsman and Gali (Phys. Rev. B 88, 075202). Each is under its method's name: the screened hybrid HSE06; DD-PBE0, an unscreened hybrid with a share of 1/ε∞ = 0.267 of exact exchange (with ε∞ from r²SCAN in our DFT code); the meta-GGA r²SCAN; or the GGA PBEsol. With less exact exchange a trapped carrier tends to spread further. The cell has 160 sites, on r²SCAN's lattice from our DFT code, with the Γ point alone, a cutoff of 400 eV and the PAW files Hf_sv, O, Y_sv and Zr_sv_GW. The starting structure and the spin came from an earlier search over sites, shapes and spins, in r²SCAN and HSE06 in our DFT code. HSE06 relaxed it at that spin, aiming at forces under 0.05 eV/Å. Each method was then made self-consistent at that one structure and spin, from HSE06's orbitals. The contact term includes VASP's perturbative term for the core's polarisation at O, which VASP finds with a GGA's potential in every method. It leaves out the frozen core's polarisation at Hf, Y and Zr. No quadrupole coupling is given for Hf, as the field gradient there depends too much on the PAW file or on spin–orbit coupling. The calculation is scalar-relativistic, with no spin–orbit coupling, and so has no g shift and no orbital term. It has no vibrations either. Nuclear spins, moments and abundances are from EasySpin's table, after Stone (IAEA INDC(NDS)-0658 and 0650).", "lab_check": "Couplings of a host's own d metal, or of a guest like it, with spin in its d shell are hardly checked, and may be as poor as those of other transition metals. For transition-metal guests' own nuclei, the method missed its check against 28 measured couplings: HSE06's median error in a coupling's size was 39%, with 8 within 30%. DD-PBE0's was 39%, r²SCAN's 51% and PBEsol's 48%. Even the 16 d³ and d⁵ ions of V to Fe, which have little orbital moment, were all too small in size in HSE06, by 30 to 57%. The 5 d⁷ and d⁸ ions of Co, Ni and Cu, whose orbital term is left out, were all too large, by 15 to 216%. For nuclei other than transition-metal guests' own, the method passed its check against 73 measured couplings of 45 centres: HSE06's median error in a coupling's size was 7%, with 65 within 30%. DD-PBE0's was 7%, r²SCAN's 10% and PBEsol's 19%. HSE06's median error in 16 measured quadrupole couplings' sizes was 8%, and 58 of 71 centres had the point group of their source's model. Signs weren't checked, and many of the measured values were read from abstracts or from others' tables. Another 8 measured centres have no finished calculation.", "known_error": "In tests in HSE06 on a few centres, the largest coupling of the atom with the most spin changed by up to 7% in a cell twice as large (5 centres, in SiC, AlN, Si₃N₄ and HfO₂), by up to 3% with a higher cutoff and finer grids (9 centres), and by under 1% when relaxed further (10). In the first two of those tests, weaker couplings changed by up to 11% and 6%. All of those were at the Γ point. For five more centres in smaller cells of InGaZnO₄, In₂O₃ and ZnO, three of them at a mean-value point, the higher cutoff and finer grids changed none by over 4%. In narrower gaps the spin reaches further, and the errors are larger: for Se⁺ in Si, in PBEsol, 512 sites on a mesh changed the nearest Si's coupling by about 20%, and a weaker one by over a factor of two. Each PAW file was tested on a few small radicals or free ions, against all-electron X2C in PySCF in the same functional, with the coupling's operator by our own code. Each isotope below has VASP's error in a for the worst test with s-like spin, and for the worst with pure p or d spin, whose a comes from polarisation alone, where there was such a test. Those errors are percentages of the all-electron HSE06 value, and a positive one lies on the side away from zero. With p or d spin, much of r²SCAN's and PBEsol's difference from HSE06 in a is this error in the core's treatment, so b and the atoms' spins compare the functionals more fairly. The field gradients weren't tested in that way. Quadrupole couplings of B, Zn, Ga, Ge and In may be somewhat off. Searching 61 defects again, with three times the random moves, found a lower state at 7 of their 183 stable charges (4%).", "definitions": "Couplings are for H = S·A·I, with the state's whole spin S, and include the sign of the isotope's magnetic moment. The isotropic part a is the contact term. The axial part b is half of the dipolar principal value of largest size, so an axial tensor has a + 2b along its axis and a − b across it. At g = 2, 28.0 MHz splits a line by 1 mT. Vzz is the electric field gradient's principal value of largest size, and η is |Vxx − Vyy|/|Vzz|. In the methods other than HSE06, b and Vzz are from the principal values whose axes lie nearest to HSE06's. An atom's spin is the net spin, in electrons, of all the space that is nearer to it than to any other atom, so a vacancy's is shared among its neighbours. The parts by angular momentum are those within its PAW sphere, which misses much of a diffuse orbital and can take in some of a neighbour's. Places are in Å from the defect's middle. They and the axes are in the Cartesian frame of the primitive cell below. A small v is a vacancy.", "notes": ["Spin lies in the d shell of Y. Except in high-spin d⁵ and octahedral d³, the missing orbital term can change its couplings by up to a factor of three, or even their sign.", "A small a of Zr is rough, and wasn't used in finding the point group. The couplings were calculated with VASP's fine grid doubled. "], "structure_in_HSE06": {"in_words": "One Hf lies on a 6-fold site of Y, with 6 O at 1.99 to 2.21 Å. One Zr lies 0.44 Å from a 6-fold site of Y, with 5 O at 2.07 to 2.35 Å. Those two atoms are 3.86 Å apart.", "atoms_as_element_x_y_z_spin": ["Hf -1.25 -0.16 -1.46 0.01", "Zr 1.25 0.16 1.46 0.01", "O -0.01 -1.57 -0.78 0.00", "O -2.62 -0.95 -0.15 0.06", "O 2.63 -1.16 2.26 0.00", "O 2.56 0.78 -0.02 0.00", "O 0.08 1.25 2.83 0.00", "O -2.22 -1.50 -2.82 0.00", "O 0.05 0.83 -2.85 0.00", "O -2.68 1.22 -2.41 0.00", "O -0.24 1.19 -0.03 0.00", "O -0.06 -1.47 2.35 0.04"]}, "spin_on_all_atoms_by_element": {"HSE06": {"Hf": 0.01, "O": 0.38, "Y": 0.61, "Zr": 0.01}, "DD-PBE0": {"Hf": 0.01, "O": 0.38, "Y": 0.61, "Zr": 0.01}, "r²SCAN": {"Hf": 0.01, "O": 0.38, "Y": 0.61, "Zr": 0.01}, "PBEsol": {"Hf": 0.01, "O": 0.38, "Y": 0.6, "Zr": 0.02}}, "isotopes": {"¹⁷⁷Hf": {"I": "7/2", "γ/2π_MHz/T": 1.728, "Q_barn": 3.37, "natural_abundance_percent": 18.6, "tests_on_radicals": {"with pure d spin": "none", "with s-like spin": {"all_electron_a_in_HSE06_MHz": 511, "VASP's_error_percent": {"HSE06": 10, "r²SCAN": 10, "PBEsol": 12}}, "VASP's_error_in_b_in_HSE06_percent": -7}}, "⁹¹Zr": {"I": "5/2", "γ/2π_MHz/T": -3.975, "Q_barn": -0.176, "natural_abundance_percent": 11.22, "tests_on_radicals": {"with pure d spin": {"all_electron_a_in_HSE06_MHz": 241, "VASP's_error_percent": {"HSE06": 16, "r²SCAN": 58}}, "with s-like spin": {"all_electron_a_in_HSE06_MHz": -255, "VASP's_error_percent": {"HSE06": -12, "r²SCAN": -9, "PBEsol": -10}}, "VASP's_error_in_b_in_HSE06_percent": 0}}, "⁸⁹Y": {"I": "1/2", "γ/2π_MHz/T": -2.095, "natural_abundance_percent": 100.0, "tests_on_radicals": {"with pure d spin": "none", "with s-like spin": {"all_electron_a_in_HSE06_MHz": -782, "VASP's_error_percent": {"HSE06": 3, "r²SCAN": 4, "PBEsol": 3}}, "VASP's_error_in_b_in_HSE06_percent": 8}}, "¹⁷O": {"I": "5/2", "γ/2π_MHz/T": -5.774, "Q_barn": -0.0256, "natural_abundance_percent": 0.038, "tests_on_radicals": {"with s-like spin": {"all_electron_a_in_HSE06_MHz": -275, "VASP's_error_percent": {"HSE06": 3, "r²SCAN": 15, "PBEsol": 6}}, "with pure p spin": {"all_electron_a_in_HSE06_MHz": -58.8, "VASP's_error_percent": {"HSE06": 5, "r²SCAN": 69, "PBEsol": 19}}, "VASP's_error_in_b_in_HSE06_percent": 2}}}, "about_the_shells": "No symmetry was imposed on the runs. The approximate point group has those of the crystal's operations that keep the nearby atoms within 0.07 Å (0.2 Å in a flexible network, if its bonds match), and the main spins and their couplings within 15%, in HSE06 or on a mesh if one was run. Spins and tensors are averaged over it, since the supercell and its k-point often have less symmetry than the defect. Where they split like nuclei by more than that, the group found is too low. A shell is the nuclei of one element that lie about as far from the defect's middle and whose principal values match within about 5% of the largest, by symmetry or by chance. Its values are their mean, and its place, neighbours and axis are those of one of them. Only the defect's own atoms, those with the most spin and the most strongly coupled are given, and none that lies nearly as close to the defect's image in the next cell. The values are for one frozen structure, whose spin can be gathered on fewer atoms than ESR finds. A real centre that hops or tunnels between like distortions shows their average, and one on another of the host's sites may differ.", "approximate_point_group": "C1", "shells": [{"nucleus": "¹⁷⁷Hf", "count": 1, "role": "the defect's own", "place_Å": "-1.25 -0.16 -1.46", "from_the_nearest_atom_with_the_most_spin_Å": 3.4, "neighbours": "6 O at 1.99 to 2.21 Å", "spin_on_each_atom": {"HSE06": 0.005, "DD-PBE0": 0.005, "r²SCAN": 0.006, "PBEsol": 0.006}, "spin_in_its_sphere_in_HSE06": {"d": 0.004}, "isotropic_a_MHz": {"HSE06": 15.0, "DD-PBE0": 14.6, "r²SCAN": 15.7, "PBEsol": 22.5}, "axial_b_MHz": {"HSE06": 0.2, "DD-PBE0": 0.2, "r²SCAN": 0.2, "PBEsol": 0.15}, "principal_values_in_HSE06_MHz": [15.3, 14.8, 14.7], "axis_of_b_in_HSE06": "-0.53 -0.33 0.78"}, {"nucleus": "⁹¹Zr", "count": 1, "role": "the defect's own", "place_Å": "1.25 0.16 1.46", "from_the_nearest_atom_with_the_most_spin_Å": 3.84, "neighbours": "5 O at 2.07 to 2.35 Å", "spin_on_each_atom": {"HSE06": 0.006, "DD-PBE0": 0.005, "r²SCAN": 0.01, "PBEsol": 0.018}, "spin_in_its_sphere_in_HSE06": {"s": 0.001, "d": 0.004}, "isotropic_a_MHz": {"HSE06": 0.53, "DD-PBE0": 0.56, "r²SCAN": 0.77, "PBEsol": 1.19}, "axial_b_MHz": {"HSE06": -0.4, "DD-PBE0": -0.36, "r²SCAN": -0.66, "PBEsol": -0.83}, "principal_values_in_HSE06_MHz": [1.04, 0.81, -0.26], "axis_of_b_in_HSE06": "0.81 0.09 0.58", "quadrupole_coupling_eQVzz/h_MHz": {"HSE06": -61.8, "DD-PBE0": -62.2, "r²SCAN": -63.3, "PBEsol": -58.7}, "η_in_HSE06": 0.85}, {"nucleus": "⁸⁹Y", "count": 1, "place_Å": "-1.39 -0.21 3.75", "from_the_nearest_atom_with_the_most_spin_Å": 3.78, "neighbours": "6 O at 2.27 to 2.35 Å", "spin_on_each_atom": {"HSE06": 0.154, "DD-PBE0": 0.153, "r²SCAN": 0.155, "PBEsol": 0.151}, "spin_in_its_sphere_in_HSE06": {"s": 0.009, "p": 0.018, "d": 0.077, "f": 0.003}, "isotropic_a_MHz": {"HSE06": -37.3, "DD-PBE0": -37.4, "r²SCAN": -34.7, "PBEsol": -40.0}, "axial_b_MHz": {"HSE06": -2.08, "DD-PBE0": -2.14, "r²SCAN": -2.09, "PBEsol": -1.96}, "principal_values_in_HSE06_MHz": [-41.5, -35.3, -35.2], "axis_of_b_in_HSE06": "0.53 0.62 0.58"}, {"nucleus": "⁸⁹Y", "count": 1, "role": "the one with the most spin in HSE06", "place_Å": "-1.31 -2.64 0.86", "neighbours": "6 O at 2.27 to 2.38 Å", "spin_on_each_atom": {"HSE06": 0.158, "DD-PBE0": 0.158, "r²SCAN": 0.154, "PBEsol": 0.144}, "spin_in_its_sphere_in_HSE06": {"s": 0.007, "p": 0.025, "d": 0.071, "f": 0.004}, "isotropic_a_MHz": {"HSE06": -31.8, "DD-PBE0": -32.1, "r²SCAN": -29.2, "PBEsol": -31.7}, "axial_b_MHz": {"HSE06": -3.29, "DD-PBE0": -3.35, "r²SCAN": -3.54, "PBEsol": -3.0}, "principal_values_in_HSE06_MHz": [-38.4, -29.1, -27.9], "axis_of_b_in_HSE06": "0.70 -0.50 -0.51"}, {"nucleus": "⁸⁹Y", "count": 1, "place_Å": "-4.24 -0.17 1.26", "from_the_nearest_atom_with_the_most_spin_Å": 3.85, "neighbours": "6 O at 2.22 to 2.36 Å", "spin_on_each_atom": {"HSE06": 0.146, "DD-PBE0": 0.146, "r²SCAN": 0.142, "PBEsol": 0.134}, "spin_in_its_sphere_in_HSE06": {"s": 0.006, "p": 0.023, "d": 0.066, "f": 0.004}, "isotropic_a_MHz": {"HSE06": -26.1, "DD-PBE0": -26.4, "r²SCAN": -23.1, "PBEsol": -25.7}, "axial_b_MHz": {"HSE06": -3.06, "DD-PBE0": -3.11, "r²SCAN": -3.25, "PBEsol": -2.8}, "principal_values_in_HSE06_MHz": [-32.2, -23.5, -22.4], "axis_of_b_in_HSE06": "-0.51 0.73 -0.45"}, {"nucleus": "⁸⁹Y", "count": 1, "place_Å": "-3.84 -3.05 3.76", "from_the_nearest_atom_with_the_most_spin_Å": 3.87, "neighbours": "6 O at 2.23 to 2.39 Å", "spin_on_each_atom": {"HSE06": 0.131, "DD-PBE0": 0.131, "r²SCAN": 0.127, "PBEsol": 0.12}, "spin_in_its_sphere_in_HSE06": {"s": 0.005, "p": 0.02, "d": 0.059, "f": 0.004}, "isotropic_a_MHz": {"HSE06": -21.0, "DD-PBE0": -21.3, "r²SCAN": -18.0, "PBEsol": -21.0}, "axial_b_MHz": {"HSE06": -2.75, "DD-PBE0": -2.8, "r²SCAN": -2.91, "PBEsol": -2.53}, "principal_values_in_HSE06_MHz": [-26.5, -18.8, -17.8], "axis_of_b_in_HSE06": "-0.51 -0.50 0.70"}, {"nucleus": "¹⁷O", "count": 1, "place_Å": "-2.21 -4.01 2.44", "from_the_nearest_atom_with_the_most_spin_Å": 2.28, "neighbours": "4 Y at 2.22 to 2.32 Å", "spin_on_each_atom": {"HSE06": 0.071, "DD-PBE0": 0.072, "r²SCAN": 0.07, "PBEsol": 0.064}, "spin_in_its_sphere_in_HSE06": {"s": 0.002, "p": 0.015}, "isotropic_a_MHz": {"HSE06": -17.2, "DD-PBE0": -17.7, "r²SCAN": -19.2, "PBEsol": -13.9}, "core's_part_of_a_in_HSE06_MHz": 2.44, "axial_b_MHz": {"HSE06": -3.85, "DD-PBE0": -3.95, "r²SCAN": -4.22, "PBEsol": -3.23}, "principal_values_in_HSE06_MHz": [-24.9, -13.6, -13.1], "axis_of_b_in_HSE06": "-0.26 0.96 -0.13", "quadrupole_coupling_eQVzz/h_MHz": {"HSE06": 0.92, "DD-PBE0": 0.94, "r²SCAN": 0.98, "PBEsol": 0.91}, "η_in_HSE06": 0.91}, {"nucleus": "¹⁷O", "count": 1, "place_Å": "-2.62 -0.95 -0.15", "from_the_nearest_atom_with_the_most_spin_Å": 2.36, "neighbours": "1 Hf at 2.05 Å and 3 Y at 2.29 to 2.36 Å", "spin_on_each_atom": {"HSE06": 0.06, "DD-PBE0": 0.06, "r²SCAN": 0.058, "PBEsol": 0.053}, "spin_in_its_sphere_in_HSE06": {"s": 0.002, "p": 0.009}, "isotropic_a_MHz": {"HSE06": -15.9, "DD-PBE0": -16.3, "r²SCAN": -17.6, "PBEsol": -13.3}, "core's_part_of_a_in_HSE06_MHz": 1.42, "axial_b_MHz": {"HSE06": -2.61, "DD-PBE0": -2.69, "r²SCAN": -2.92, "PBEsol": -2.19}, "principal_values_in_HSE06_MHz": [-21.1, -13.4, -13.1], "axis_of_b_in_HSE06": "-0.19 -0.30 0.93", "quadrupole_coupling_eQVzz/h_MHz": {"HSE06": -0.91, "DD-PBE0": -0.91, "r²SCAN": -0.97, "PBEsol": -0.92}, "η_in_HSE06": 0.73}], "agreement_between_methods": {"about": "Each is against HSE06. The overlap is 1 − Σ|s − s′|/Σ(|s| + |s′|) over all atoms, and is 1 where their spins are the same. The counts and the mean are over the shells above that have a principal value of 5 MHz or more in HSE06, and the mean is of the changes' sizes, in the principal value whose axis lies nearest to that of HSE06's largest. DD-PBE0 has nearly HSE06's share of exact exchange in this host, so their agreement is little test.", "DD-PBE0": {"overlap_of_the_atoms'_spins": 0.99, "shells_with_the_same_sign_of_a": "7 of 7", "same_strongest_shell": true, "mean_change_in_the_largest_principal_value_percent": 2}, "r²SCAN": {"overlap_of_the_atoms'_spins": 0.97, "shells_with_the_same_sign_of_a": "7 of 7", "same_strongest_shell": true, "mean_change_in_the_largest_principal_value_percent": 8}, "PBEsol": {"overlap_of_the_atoms'_spins": 0.93, "shells_with_the_same_sign_of_a": "7 of 7", "same_strongest_shell": true, "mean_change_in_the_largest_principal_value_percent": 14}}, "host_crystal": {"space_group": "Ia-3", "primitive_cell_Å": ["5.3045 5.3045 5.3045", "5.3045 -5.3045 -5.3045", "-5.3045 5.3045 -5.3045"], "supercell_matrix": [[-1, 1, 0], [0, -1, 1], [1, 2, 1]], "nearest_image_Å": 15}, "run_times": ["a rough start in PBEsol or PBEsol+U, an HSE06 relaxation, and the couplings in HSE06 and then in the three other methods, in VASP (160 atoms): 6,742 s on 32 vCPUs (Intel Xeon)."]}